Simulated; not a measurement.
{"film": "amorphous InGaZnO₄ (cooled at 270 K/ps)", "defect": "one added H", "method": "Plane-wave PAW DFT in VASP 6.6.1, with the potentials In_d, Ga_d_GW, Zn, O and H, at 450 eV, in a periodic amorphous cell of about 72 metal atoms, made self-consistent at the one k-point (¼, ¼, ¼). Each run begins with a rough one in PBEsol, which in a charged cell gives a BRMIX warning, as it starts from neutral atoms. Every run is a single point at a structure that r²SCAN relaxed in our DFT code, in a cell that a learned potential had quenched. A defect's structure is a minimum from a search about one site. It needn't be the lowest there, nor its charge the stable one. The cell has one defect for about 100 O, and a uniform background cancels any charge. Its O are matched to the perfect film's by the least movement, which also names any vacant site, and a distance from the defect is from the nearest of that site and its H. r²SCAN and LAK are meta-GGAs, and HSE06 is a screened hybrid. A shift is a core electron's binding energy, as XPS sees it, less its element's mean in the perfect cell. An initial-state shift has no hole, and is that of the depth of r²SCAN's 1s level, for the metals too. A shift with the hole comes from the cost in total energy of taking an electron from one atom's O 1s, In 3d, Ga 2p or Zn 2p shell and out of the cell, while the valence electrons relax, without spin, and the atoms and the other core electrons are held. That cost less the 1s level's depth is set against its mean over eight O, or two atoms of that metal, drawn at random from the perfect cell, and the difference is added to the initial-state shift. A defect's cell is aligned with the perfect one on the levels of the half of the atoms that lie furthest from the defect. The atoms described are any hydroxyl's O, the nearest metal to any H on metal and, where electrons are trapped, the nearby metal or pair of metals whose spheres gain most s electrons in r²SCAN. Beside an H, those must also match the metals that hold the electrons in our DFT code. If that leaves no O or no metal, the most changed one is added, which is that within 4 Å whose 1s level the defect moves most, up or down. In, Ga and Zn count as bonded to O within 2.65, 2.35 and 2.5 Å, and to H within 2.45, 2.2 and 2.25, and H to O within 1.3.", "film's_making": "The film is modelled by 8 cubic, periodic and stoichiometric cells of 168 atoms, with no surface and no hydrogen of their own. A learned potential cooled each from a melt, at 270 K/ps from 1,900 to 700 K, at no pressure. r²SCAN relaxed the cells to zero pressure, though a cube keeps a shear stress of about 1 GPa, and aged them: it put a vacancy (neutral, and +2) or a proton at each O, or a hydride beside each metal atom, relaxed, undid that and relaxed again, and kept any form that was over 0.04 eV lower with no O–O or metal–metal bond. A wider search can still find lower ones. A sputtered or ALD film isn't made so, and its structure may differ.", "known_errors": "An initial-state shift can have the wrong sign beside a defect: in our first 450 or so defects, r²SCAN's hole added 0.4 to 1.0 eV at a hydroxyl, and took 0.3 to 1.0 eV from a metal with trapped electrons, 0.2 ± 0.1 from a hydride's metal and 0.1 ± 0.2 from an O beside a vacancy. Beside a charged defect that was alone, with no free carriers, the shifts would be roughly 0.2 eV higher for each positive charge and lower for each negative one, which can be 100% of them, and that isn't added. The few drawn atoms leave the zero of the shifts with a hole unsure by about 0.04 eV, or 8% of a shift of 0.5 eV. In five defects' cells, a cutoff of 600 eV or four k-points moved r²SCAN's shifts by at most 0.01 eV, or 2% of their mean size. Between gases, such shifts were within about 5% of those of PySCF with all electrons, though each metal had only two or three gases. No larger cell was tried, and no second code has repeated a film.", "lab_check": "Against hydroxyls' measured O 1s shifts in eight crystalline hydroxides and oxyhydroxides, r²SCAN's were 14% (0.16 eV) off on average, mostly too small, which passes our bar of 25%. LAK's and HSE06's were 12% off. In amorphous InGaZnO₄, ZnGa₂O₄ and ZnAl₂O₄, seven separations of O 1s from a metal's line, less the same in that metal's own oxide, were 92% (0.23 eV) off in r²SCAN, which misses that bar, though the sources themselves scatter by 0.1 to 0.3 eV. The shifts of metal–metal bonds in GaSe and InSe had the right sign and were 33% too small, but are too few for a test. No shift at a vacancy or a hydride was checked.", "series": "XPS shifts: added H atoms in amorphous InGaZnO₄ (cooled at 270 K/ps)", "cell": {"name": "cell 6, site 136", "atoms_with_no_defect": "In24 Ga24 Zn24 O96", "side_Å": 12.91, "film's_density_g/cm³": 5.75}, "charge": "−1", "hydrogen_is": "H on metal", "atoms_within_4_Å_of_the_defect_or_described_below,_by_their_numbers_in_this_cell,_xyz_in_Å": "H 168: 0.00 0.00 0.00; Ga 37: -0.01 1.60 -0.48; Ga 40: -1.58 -0.51 0.71; O 86: -1.70 1.35 0.69; O 87: -0.31 -2.18 0.83; O 155: 1.68 1.08 -1.32; Ga 45: 1.03 -1.36 1.83; O 123: 2.31 -1.10 0.49; O 136: -0.15 -1.31 -2.35; O 84: -2.44 -0.93 -0.83; O 156: 0.17 -0.07 2.77; In 12: 0.93 -2.47 -0.92; O 137: 0.71 2.95 0.57; O 154: -0.51 2.28 -2.15; Ga 44: -1.94 -0.47 -2.54; In 3: 3.30 0.76 -0.11; O 120: -2.56 -1.36 2.07; Zn 50: 1.43 2.17 -2.83; O 164: 3.09 1.20 2.10; Ga 43: 0.52 -0.50 -3.89", "about_this_form": ["This form came from a search for H on metal, which usually isn't the lowest at this charge: in r²SCAN a hydroxyl beside a metal–metal bond is often lower.", "The film doesn't go back once this defect is undone, so its changes include a lasting rearrangement."], "atoms": [{"line": "O 1s of atom 87", "is": "the most changed O within 4 Å", "neighbours_(and_how_many_O_each_metal_has)": "Ga at 1.86 Å (4 O), Ga at 2.10 Å (4 O), In at 2.16 Å (6 O), In at 2.23 Å (6 O)", "from_the_defect_Å": 2.35, "in_the_perfect_film": "Ga at 1.81 Å (4 O), In at 2.09 Å (6 O), In at 2.14 Å (6 O)", "moved_from_there_Å": 0.14, "initial-state_shift_in_r²SCAN_eV": 0.56, "of_which_the_change_from_the_perfect_film_eV": 0.74, "shift_with_the_hole_eV": {"r²SCAN": 0.45, "LAK": 0.45, "HSE06": 0.47}}, {"line": "Ga 2p of atom 37", "is": "the nearest metal to an H on metal", "neighbours": "O at 1.85, 1.87, 1.96 and 2.06 Å; H at 1.67 Å; nearest metal Zn at 2.82 Å", "from_the_defect_Å": 1.67, "in_the_perfect_film": "O at 1.84, 1.84, 1.85 and 1.85 Å; nearest metal Zn at 2.74 Å", "moved_from_there_Å": 0.2, "initial-state_shift_in_r²SCAN_eV": -0.41, "of_which_the_change_from_the_perfect_film_eV": -0.14, "shift_with_the_hole_eV": {"r²SCAN": -0.6, "LAK": -0.63, "HSE06": -0.64}}], "other_atoms_within_4_Å": {"columns": "the atom (and its neighbours), its distance from the defect in Å, its initial-state shift in r²SCAN, and the change in that from the perfect film, in eV", "rows": ["Ga 40 (4 O and 1 H, was 4 O) 1.81 -0.12 -0.03", "O 86 (InGa2) 2.28 -0.40 -0.69", "O 155 (InGaZn) 2.39 -1.03 -0.62", "Ga 45 (4 O) 2.50 0.31 0.31", "O 123 (In3Ga) 2.60 0.45 0.08", "O 136 (InGa2) 2.70 -0.07 -0.10", "O 84 (InGa2) 2.74 -0.43 -0.23", "O 156 (InGaZn) 2.78 0.16 0.13", "In 12 (6 O) 2.80 0.24 0.31", "O 137 (Ga2Zn) 3.09 -0.34 -0.11", "O 154 (Ga2Zn) 3.17 -0.64 -0.07", "Ga 44 (5 O) 3.23 0.06 -0.11", "In 3 (6 O) 3.39 -0.07 -0.14", "O 120 (In2GaZn) 3.56 -0.16 -0.09", "Zn 50 (4 O) 3.85 -0.14 -0.20", "O 164 (In2Zn2) 3.92 -0.13 -0.14", "Ga 43 (4 O) 3.95 0.28 -0.03"]}, "initial-state_shifts_in_r²SCAN_of_the_cell's_96_O": {"mean_change_from_the_perfect_film_of_the_11_within_4_Å_eV": -0.1, "greatest_eV": {"here": 0.86, "at_the_same_sites_in_the_perfect_film": 0.85}, "number_over_+0.8_eV": {"here": 1, "at_the_same_sites_in_the_perfect_film": 1}}, "rough_addition_to_the_shifts_beside_the_defect_if_it_were_alone,_with_no_background_or_free_carriers,_as_a_point_charge_in_the_film's_calculated_static_permittivity_eV": -0.21, "mean_seconds_for_one_hole_on_16_vCPUs,_with_the_last_two_starting_from_r²SCAN's_orbitals": {"the start in PBEsol": 246, "r²SCAN": 412, "LAK": 396, "HSE06": 2293}, "run_times": ["r²SCAN ground state, with core levels and field gradients, in VASP, 2 runs (168 to 169 atoms): 582 to 670 s each on 16 vCPUs (Intel Xeon).", "single points with a core hole in r²SCAN, then LAK, then HSE06, in VASP, 2 runs (169 atoms): 3,109 to 3,587 s each on 16 vCPUs (AMD EPYC, Intel Xeon).", "LAK ground state, with core levels and field gradients, in VASP (169 atoms): 988 s on 16 vCPUs (AMD EPYC).", "HSE06 ground state, with core levels and field gradients, in VASP (169 atoms): 3,549 s on 16 vCPUs (AMD EPYC)."]}